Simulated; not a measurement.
{"formula": "BaSm2PtO5", "space_group": "P4/mbm", "property": "point defect", "of": {"defect": "Mg on Sm's site"}, "method": {"name": "r²SCAN supercell at one k-point, searched from several starting structures in PBEsol, corrected for its size, and set against HSE06's band edges", "program": "VASP 6.6.1, with our DFT code for the band edges and the permittivity, and pydefect 0.10.1 for the correction", "known_error": "Twenty-four acceptors' levels were 0.26 eV from measured ones on average, and mostly too deep, and localised holes were up to 0.8 eV too deep; formation energies were 0.5 eV off for Schottky and Frenkel pairs, nearly all in halides, and a like calculation of neutral oxygen vacancies was 0.8 eV off."}, "notes": ["Charges from +1 to −1 were calculated, in a supercell of 72 atoms whose images lie 11.1 Å apart. There, at one mean-value k-point, away from Γ, VASP relaxed eight defect structures with PBEsol, and then, with r²SCAN, the best at each charge that the defect held. A relaxation stops, often at its first step in the second functional, once it is predicted to gain under 4 meV more in the first or 8 meV in the second, and that gain is counted. One that runs out of steps may have up to 50 meV left. The size correction (after Kumagai and Oba) uses a static permittivity of 23 to 24 by axis.", "Only the nearest neighbours are listed, so longer bonds may be left out. In such a compound of Pt, HSE06's gap may be too wide as well as too narrow, and the levels' depths err with it. The edges' error also passes into the formation energies of charged states, and of those with a shallow or localised carrier.", "The remaining notes are on the crystal's structure and ground state.", "Sm is calculated as trivalent, with its 4f electrons held in the core, so their moment and levels are left out. Its PAW file is pslibrary's, regenerated with an added f projector that was set by agreement with VASP.", "Sm's empty 4f level may really lie below the conduction band, and narrow the gap.", "The gap in r²SCAN is usually too narrow, unless a real 4f level lies inside it.", "With spin–orbit coupling a gap in r²SCAN is usually too narrow, so it needn't be nearer the real one than the gap without.", "The ground state's values with spin–orbit coupling are our DFT code's without it, plus the changes that VASP finds in r²SCAN, since our DFT code can't add it with our PAW files that hold 4f electrons in the core."], "caution": "Some of these results are doubtful; see the notes after them.", "structure": {"cell": {"a": 6.683, "c": 5.915}, "sites": [["Ba", "2a", 0, 0, 0], ["Sm", "4h", 0.1734, 0.6734, 0.5], ["Pt", "2d", 0, 0.5, 0], ["O", "2b", 0, 0, 0.5], ["O", "8k", 0.3603, 0.8603, 0.256]], "relaxed_in": "r²SCAN", "starting_structure": "a measured one from the Crystallography Open Database"}, "values": {"host_band_gap_eV": 3.9, "stable_charges": [0, -1], "further_charges_may_be_stable": true, "transition_levels": [{"charges": "0/-1", "above_valence_band_eV": 0.64, "below_conduction_band_eV": 3.26, "kind": "hole localised at the defect"}], "formation_energy_with_fermi_level_at_valence_band_top_eV": {"0": 1.73, "-1": 2.37}, "formation_energy_with_fermi_level_in_mid_gap_eV": 0.42, "growth_for_these_energies": {"favours_the_defect": "most", "chemical_potentials_from_elements_at_0_K_eV": {"Mg": -4.62, "Sm": -7.45}, "in_equilibrium_with": ["solid Ba₄Pt₃O₉ from the Materials Project", "solid MgO from the Materials Project", "solid Sm₂MgPtO₆ from the Materials Project"]}, "unpaired_electrons_outside_4f_shells": {"0": 1, "-1": 0}, "capture_of_a_carrier": {"charge_before": 0, "captures": "electron", "zero_phonon_line_eV": 3.26, "relaxation_energy_eV": 0.75, "mean_phonon_energy_meV": 71, "huang_rhys_factor": 10.5, "classical_barrier_to_nonradiative_capture_eV": 2.11, "emission_peak_if_radiative_eV": 2.51, "emission_width_at_300_K_eV": 0.58}}, "ground_state": {"method": "r²SCAN", "program": "our DFT code", "energy_above_hull_meV_per_atom": 0, "magnetic_order_without_4f_moments": "none"}, "notes_on_the_results": {"notes": ["Aligned by the mean electrostatic potential, HSE06's valence-band top lies 0.82 eV below r²SCAN's, and its conduction-band bottom 0.17 eV above r²SCAN's, whose gap is 2.91 eV with the supercell's settings. These values leave out spin–orbit coupling, which narrows the ground state's gap by 0.14 eV. The 4f electrons of Sm are held in the core, so any band edge, level or trapping that they would bring is left out. Unless it is said below, a deep level stays put while those edges move, so its depth changes by that edge's shift.", "At the level (0/−1) the hole is localised on a single Pt (one with 4 O neighbours). Its energy is taken from the orbital that it empties, in the distorted cell with that orbital filled, since r²SCAN would spread it out, and moves with the valence-band top from r²SCAN to HSE06. It isn't known whether the defect can turn positive, since no starting structure put a second hole into the first one's distortion.", "At a charge of −1, it has 5 O at 2.02 to 2.29 Å, where Sm had 8 O at 2.28 to 2.55 Å (of which 3 O are now 3.04 to 3.17 Å away), and lies 0.6 Å off the site. At a charge of 0 the defect has the localised hole. 58% of its orbital is on one Pt, with 33% in all on two O nearby. The Pt's 4 bonds to O, of 2.01 Å, shorten by between 0.00 and 0.08 Å.", "At a charge of 0 the defect can capture an electron from the conduction-band bottom, which frees 3.26 eV. The atoms then move, by 2.3 amu^½ Å in mass-weighted distance, and give 0.75 eV to phonons, so the emission peaks at 2.51 eV. Of that relaxation, 0.26 eV is the correction for the cell's size, mostly for the ions' polarisation beyond it. The motion and its forces are only those within the cell. By the forces that set off that motion, the phonons' mean energy is 71 meV, and so the Huang–Rhys factor is 11. That makes the band 0.54 eV wide at half its height in the cold, and 0.58 eV at 300 K. The two states' parabolas cross 2.1 eV up, which is the classical barrier to capture without light. Any error in HSE06's gap passes into these energies. Stiff modes rule the phonons' mean energy, so the Huang–Rhys factor is a lower bound. The electron is taken from its band's edge, though by this method it first traps itself in this crystal, by 0.79 eV, which would lower the zero-phonon line by as much. In our tests in GaN, this method's emission peaks were 0.15 to 0.9 eV too low.", "By this method a hole also traps itself in the perfect crystal, by 0.41 eV, so no more than the rest of its depth binds it to the defect.", "O₂ is taken as no richer than at 1000 K and 1 bar, and all else is at 0 K. With the Fermi level less than 1.53 eV below the conduction-band bottom its energy is below zero, so it would form until it had pushed the Fermi level back.", "The remaining notes are on the crystal's structure and ground state.", "The ground state's band edges weren't searched for again with spin–orbit coupling, so its gap with that may be too wide."]}, "run_times": {"this_property": ["Our DFT code, r²SCAN single point (18 atoms, 36 k-points): 8 s on 4 vCPUs (AMD EPYC).", "Our DFT code, HSE06 single point with band energies (18 atoms, 36 k-points, bands at 3 k-points): 2.1 min on 16 vCPUs (AMD EPYC).", "Our DFT code, r²SCAN single point with band energies (18 atoms, 5×5×5 k-mesh, bands at 4 k-points): 15 s on 4 vCPUs (AMD EPYC).", "Our DFT code, r²SCAN DFPT Γ-point phonons, permittivity and Born charges with their ground state (18 atoms, 36 k-points, 128-point k-mesh for the field's response in a reduced basis): 4.1 min on 16 vCPUs (AMD EPYC).", "pydefect, finite-size charge corrections, 17 runs: 2 to 4 s each on 4 vCPUs, summing to 39 s.", "Its runs, timed or not, include those on the perfect crystal, and any on an element, but not those behind its hull of competing phases."]}}